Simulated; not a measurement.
{"formula": "Ho5PdBi2", "space_group": "Pnma", "property": "magnetic ground state among collinear orders", "method": {"name": "r²SCAN+rVV10", "program": "our DFT code", "known_error": "On metals with no moment on V to Ni or in an f shell in our tests, it told rightly whether a magnet has a net moment or is an antiferromagnet in 4 of 7, gave moments to 7 of 18 that have no magnetic order, and made weak magnets' moments several times too large. Its competing phases and elements may have used any of our builds. Put on one zero, their energies agreed within 0.13 meV per atom in nine of ten, but about one magnetic run in fifty ended in another state."}, "notes": ["The moments are spins alone, and a site's is that within a sphere whose radius is about 0.4 of its atom's shortest bond.", "A label such as Ho1 counts that element's sites, in the structure's order.", "The values with spin–orbit coupling rest on a further run, with no atom moved and the spins started along c. All the others leave it out. That run, and the one without it on the same k-points, are VASP's in r²SCAN, since our DFT code can't add it with our PAW files that hold 4f electrons in the core. VASP's hold them there too.", "The polarisation is averaged over about 0.1 eV.", "Ho is calculated as trivalent, with its 4f electrons held in the core, so their moment and levels are left out. Its PAW file is pslibrary's, regenerated with an added f projector that was set by agreement with VASP.", "The ground state's values with spin–orbit coupling are our DFT code's without it, plus the changes that VASP finds in r²SCAN, since our DFT code can't add it with our PAW files that hold 4f electrons in the core."], "caution": "Some of these results are doubtful; see the notes after them.", "structure": {"cell": {"a": 12.206, "b": 8.883, "c": 7.996}, "sites": [["Ho", "4c", -0.0001, 0.25, 0.043], ["Ho", "4c", 0.2098, 0.25, 0.3362], ["Ho", "4c", 0.3037, 0.25, 0.8658], ["Ho", "8d", 0.0671, 0.0465, 0.6806], ["Pd", "4c", 0.4852, 0.25, 0.0823], ["Bi", "8d", 0.1739, 0.5074, 0.0655]], "relaxed_in": "r²SCAN+rVV10", "starting_structure": "a calculated one from the Materials Project"}, "values": {"magnetic_order_without_4f_moments": "ferromagnetic", "kind_of_order_is_decided_in_this_method": false, "net_moment_without_4f_moments_μB_per_formula_unit": 1.01, "magnetisation_without_4f_moments_T": 0.054, "site_moments_without_4f_moments_μB": {"Ho1": 0.08, "Ho2": 0.03, "Ho3": 0.06, "Ho4": 0.07, "Pd": 0.03}, "spin_polarisation_at_fermi_level_percent_without_4f_moments": 6, "with_spin_orbit": {"net_spin_moment_without_4f_moments_μB_per_formula_unit": 0.97}, "without_it_on_the_same_k_points": {"net_spin_moment_without_4f_moments_μB_per_formula_unit": 1.01}, "list_of_orders": [{"order": "parallel spins", "energy_meV_per_magnetic_atom": 0}, {"order": "no moments", "energy_meV_per_magnetic_atom": 7.1}]}, "ground_state": {"method": "r²SCAN+rVV10", "program": "our DFT code", "energy_above_hull_meV_per_atom": 0}, "notes_on_the_results": {"notes": ["By their coarse meshes of k-points, the list's energies can be several meV off.", "Its only moments lie outside the 4f shells of Ho. The real crystal's order would be set by the 4f moments, which are left out.", "The magnetic order is undecided, since a rougher run with opposed spins, which are slight within the atomic spheres, ended near or below parallel spins and wasn't followed up. The values are for the lowest of the other states. DFT often gives a metal weak moments, outside its 4f shells, that the real one lacks, so this one's may not be real. In the real crystal, ordered 4f spins can induce such weak moments, and set their order.", "No state is clearly lower than this one, of those found from nine collinear starts. The list's distances and energies, per magnetic atom, are from rougher runs with fewer k-points, on the structure relaxed from parallel spins. With the two compared states relaxed and with the full k-points, the best other state lies 5.5 meV per magnetic atom higher. Most of the moment lies outside the spheres of the atoms that count as magnetic, so these energies aren't couplings between those atoms' spins. One rougher run, whose opposed spins are slight within the atomic spheres, ended 2.0 meV per magnetic atom above parallel spins, and isn't counted among the other states. So parallel spins may lead by less or not at all. The atoms that count as magnetic here are 4/5 of the Ho."]}}